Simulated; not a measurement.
{"formula": "Cu2CoSnS4", "space_group": "I-42m", "property": "the optical frequencies, with the atoms that move in each", "method": {"name": "lattice dynamics at Γ, starting from the crystal as relaxed in revPBE", "program": "our DFT code", "run_in": "revPBE", "as_run": ["Our DFT code calculated the vibrations at Γ by perturbation theory in revPBE, for the relaxed crystal, in its magnetic order and averaged over that order's domains."], "in_general": "The harmonic frequencies at the zone centre of the primitive cell are calculated in the ground state's own method and magnetic order, for a metal or an insulator. They leave out the longitudinal shift, anharmonicity and the rest of the zone, so they can't show that a crystal is stable. Against 15 or more crystals' measurements, r²SCAN's and HSE06's highest frequency was typically 2 or 3% off, more if soft. Our DFT code gives the force constants, or VASP the forces on displaced atoms, from which our own scripts take them. The scripts impose the crystal's symmetry and the acoustic sum rule, and find the modes."}, "notes": ["Our DFT code calculated the vibrations at Γ by perturbation theory in revPBE, for the relaxed crystal, in its magnetic order and averaged over that order's domains."], "values": {"lowest_optical_vibration_at_Γ_in_cm⁻¹": 80, "highest_vibration_at_Γ_without_the_longitudinal_shift_in_cm⁻¹": 306}, "structure": {"cell": {"a": 5.46, "c": 10.855}, "sites": [["Cu", "4d", 0, 0.5, 0.25], ["Co", "2a", 0, 0, 0], ["Sn", "2b", 0, 0, 0.5], ["S", "8i", 0.2326, 0.2326, 0.1307]], "relaxed_in": "revPBE", "starting_structure": "a measured one from the Crystallography Open Database"}, "notes_on_the_results": {"notes": ["Optical vibrations at Γ in cm⁻¹, each with the element that has the largest share of its kinetic energy: 80 (×2, 49% Cu), 83 (92% Cu), 102 (×2, 64% Cu), 106 (51% Sn), 148 (67% Cu), 157 (×2, 37% Co), 233 (×2, 75% S), 250 (100% S), 258 (100% S), 281 (92% S), 285 (×2, 79% S), 288 (57% S), 289 (100% S), 295 (×2, 81% S), 306 (86% S). In a polar crystal these are the transverse frequencies.", "Each element's frequency in cm⁻¹, if one of its atoms moved in every primitive cell, all in step, with the other atoms held, as a root mean square over sites and directions: Cu 123, Co 185, Sn 148 and S 255. The root mean square of all the frequencies at Γ, with the three acoustic ones as zero, is 208 cm⁻¹."]}, "run_times": {"this_calculation": ["Our DFT code, revPBE DFPT Γ-point phonons with their ground state (16 atoms, 120 k-points, spin-polarised): 76 min on 16 vCPUs (AMD EPYC)."]}}